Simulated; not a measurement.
{"formula": "KCo(HCO2)3", "space_group": "P6_322", "property": "altermagnetism and spin splitting", "method": {"name": "r²SCAN+U (U = 2.3 eV on Co)", "program": "dft", "known_error": "Its classing of a given order agreed with a second analysis for all 137 antiferromagnets in our tests, and r²SCAN overstated the largest splitting by 40% in the one metal that we set against photoemission (Yang et al., arXiv:2405.12575)."}, "notes": ["In the calculated order, spins are opposed in all of the Co–Co pairs at 5.86 Å and in none at 7.05 Å. The real crystal's pattern can be another.", "A mean splitting is over a k-mesh with points where symmetry allows no splitting, which in our tests made it typically 5% too low, and can hide most of a small one.", "The remaining notes are on the crystal's structure and ground state.", "In our tests on oxides, the gap in r²SCAN with a U missed measured ones by 0.5 eV on average, and was about as often too wide as too narrow.", "r²SCAN+U can choose the wrong magnetic order, or give one to a crystal that really has none."], "caution": "The crystal's structure or ground state is in some doubt; see the notes after the results.", "structure": {"cell": {"a": 7.049, "c": 8.442}, "sites": [["K", "2b", 0, 0, 0.25], ["Co", "2c", "1/3", "2/3", 0.25], ["H", "6g", 0.5946, 0, 0], ["C", "6g", 0.4389, 0, 0], ["O", "12i", 0.0993, 0.4049, 0.1105]], "relaxed_in": "r²SCAN+U (U = 2.3 eV on Co)", "starting_structure": "a measured one from the Crystallography Open Database"}, "values": {"is_altermagnet": true, "largest_spin_moment_within_a_sphere_μB": 2.65, "wave_type": "g", "mean_splitting_in_the_top_1_eV_of_filled_states_eV": 0.01, "mean_splitting_in_the_bottom_1_eV_of_empty_states_eV": 0.003, "largest_splitting_in_those_filled_states_eV": 0.112, "is_clearly_below_other_sorts_of_order": true, "best_other_order_less_best_altermagnet_meV_per_magnetic_atom": 1.7}, "ground_state": {"method": "r²SCAN+U", "program": "dft", "energy_above_hull_meV_per_atom": 120, "magnetic_order": "antiferromagnetic"}, "notes_on_the_results": {"notes": ["It is an altermagnet, of g-wave type. No translation or inversion takes one spin's atoms to the other's, but a sixfold screw rotation does. So the two spins' bands are split, with a sign that changes across four surfaces through Γ. Of the orders that were searched, the best that isn't an altermagnet lies 1.7 meV per Co higher. That compares the best order of each sort on the structure and k-points of the search's rougher runs, and so leaves out what each gains by relaxing. An order that alternates from cell to cell is no altermagnet. For each of the 3 distinct ways to double the cell, the one that is most like this order was also run, with no atom moved from this order's own relaxed structure. The lowest of those, which alternates across the (100) planes, lies 1.7 meV per Co higher. The energy that is given for the best other order counts the lowest of the doubled cells too.", "The splittings leave out spin–orbit coupling, and are between each band and the same band of the other spin at its k-point. The largest splitting found in the top 1 eV of the filled states is 0.11 eV, between −0.30 and −0.18 eV from the valence top, at a point near k = (0.33, 0.33, 0.4). Bands are paired in order of energy, which understates a splitting where they cross. Here k is in the reciprocal axes of the conventional cell.", "The remaining notes are on the crystal's structure and ground state.", "The lowest calculated mixture of competing phases rests on the fitted energy of Co, with which that metal's compounds are usually off by 0.1 eV for each of its atoms, and seldom by over 0.3. Alloys and other metal-rich compounds of Co are left out in r²SCAN+U, and one of them might lower the mixture."]}, "run_times": {"this_property": ["r²SCAN+U single point, 4 runs (spin-polarised): from 15 s (28 atoms, 4×4×4 k-mesh) to 43 s (56 atoms, 32 k-points) on 16 vCPUs (AMD EPYC), summing to 2.0 min."]}}